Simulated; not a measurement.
{"formula": "Co3O4", "space_group": "Fd-3m", "property": "the elastic constants, and the bulk, shear and Young's moduli, in a hybrid", "method": {"name": "small strains in a hybrid, starting from the crystal as relaxed in PBE0", "program": "dft", "run_in": "PBE0", "as_run": ["The DFT code strained the relaxed crystal in PBE0. Its stresses aren't corrected for its coarse k-mesh, since we make no such correction for a magnetic insulator."], "in_general": "The crystal is strained slightly along each independent direction, in the hybrid that relaxed it and its own magnetic order. Each cell's atoms are relaxed on a coarse k-mesh, and r²SCAN's change of stress on a fine one corrects for that, except in a magnetic or correlated insulator, or where a strain nearly closes r²SCAN's gap. The moduli are Hill's means at 0 K. The DFT code relaxes the crystal and each strained cell's atoms, and gives the stresses. Our own scripts combine them and fit the constants."}, "notes": ["The DFT code strained the relaxed crystal in PBE0. Its stresses aren't corrected for its coarse k-mesh, since we make no such correction for a magnetic insulator."], "structure": {"origin_choice": 2, "cell": {"a": 8.054}, "sites": [["Co", "8a", 0.125, 0.125, 0.125], ["Co", "16d", 0.5, 0.5, 0.5], ["O", "32e", 0.2645, 0.2645, 0.2645]], "relaxed_in": "PBE0", "starting_structure": "a measured one from the Crystallography Open Database"}, "values": {"bulk_modulus_in_GPa": 234, "shear_modulus_in_GPa": 98, "Young's_modulus_in_GPa": 258}, "notes_on_the_results": {"notes": ["Elastic constants in GPa (atoms relaxed under strains of about 1%, averaged over magnetic domains): C₁₁ = 327, C₁₂ = 188, C₄₄ = 123.", "A polycrystal, by Hill's mean: bulk modulus 234 GPa, shear modulus 97.8 GPa, Young's modulus 258 GPa, Poisson's ratio 0.32."]}, "run_times": {"this_calculation": ["PBE0 relaxation in a fixed cell for the elastic constants, 5 runs (28 atoms, 25 k-points, spin-polarised): from 1.9 min (1 step) to 23 min (5 steps) on 16 vCPUs, summing to 77 min."]}}